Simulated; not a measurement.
{"formula": "MgPd2Al", "space_group": "P4/mmm", "property": "plasma frequency and Fermi velocity", "method": {"name": "r²SCAN", "program": "The DFT code and BoltzTraP2 26.3.1", "known_error": "In our tests on 28 metals, its plasma frequencies missed the measured ones by 13% in the median and were mostly too high, most of all in the magnets Fe and FeSn, at 1.7 and 2.6 times the measured."}, "notes": ["BoltzTraP2 interpolated the bands from 792 irreducible k-points. The sums over the Fermi surface are at 300 K, without spin–orbit coupling. The plasma frequency is Drude's, unscreened. All electrons are taken to have one mean free path λ, which isn't calculated. Correlations that make electrons heavier are left out."], "caution": "The crystal's structure or ground state is in some doubt; see the notes after the results.", "values": {"plasma_frequency_eV": 7.31, "rms_fermi_velocity_1e5_m_per_s": 9.26, "resistivity_times_mean_free_path_1e-16_ohm_m2": 8.91, "lowest_plasma_frequency_eV": 6.69, "highest_plasma_frequency_eV": 7.61, "resistivity_times_mean_free_path_along_best_axis_1e-16_ohm_m2": 8.51, "resistivity_times_mean_free_path_along_worst_axis_1e-16_ohm_m2": 9.82}, "structure": {"cell": {"a": 4.404, "c": 3.055}, "sites": [["Mg", "1a", 0, 0, 0], ["Pd", "2e", 0, 0.5, 0.5], ["Al", "1c", 0.5, 0.5, 0]], "relaxed_in": "r²SCAN", "starting_structure": "a calculated one from the Alexandria database"}, "ground_state": {"method": "r²SCAN", "program": "dft", "energy_above_hull_meV_per_atom": 10, "magnetic_order": "none"}, "notes_on_the_results": {"notes": ["The plasma frequency is 7.61 eV in the ab plane and 6.69 along c, with a root mean square of 7.31. On their own k-mesh, these sums have 0.35 states per eV and atom at the Fermi level.", "The resistivity times λ is 8.51 × 10⁻¹⁶ Ω m² in the ab plane and 9.82 along c, with a harmonic mean of 8.91.", "The remaining notes are on the crystal's structure and ground state.", "The crystal lies 10 meV per atom above another structure of this formula, one from Alexandria in space group P4/mmm too but with its atoms arranged differently."]}, "run_times": {"this_property": ["r²SCAN single point with band energies, 5 runs (4 atoms, 784 k-points): from 10 s (bands at 135 k-points) to 14 s (bands at 792 k-points) on 4 vCPUs (Intel Xeon), summing to 64 s.", "BoltzTraP2, band interpolation and Boltzmann transport, 3 runs (4 atoms, 3 bands): from 12 s (135 irreducible k-points) to 15 s (792 irreducible k-points) on 4 vCPUs (AMD EPYC), summing to 40 s.", "Together these used 6.9 vCPU-minutes."]}}